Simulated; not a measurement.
{"formula": "Zr2Cu", "space_group": "I4/mmm", "property": "dilute substitutional solute", "of": {"solute": "Ge"}, "method": {"name": "r²SCAN supercell, relaxed in a fixed cell and corrected for its strain", "program": "dft", "known_error": "In pure non-magnetic metals, plain r²SCAN missed 22 measured heats of solution by 0.13 eV on average and up to 0.5, 32 changes of volume by 0.6 Å³ and up to 3.8, with transition metals' the worst, and 18 bindings with a vacancy by 0.07 eV and up to 0.2, and all three heats at saturation were 0.3 to 0.7 eV too high; no compound was checked."}, "notes": ["One atom of Ge took the place of one of Cu or Zr in a supercell of 54 atoms that repeats every 9.7 Å, and the atoms were relaxed in the fixed cell. Each of two unlike sites was calculated."], "caution": "The crystal's structure or ground state is in some doubt; see the notes after the results.", "structure": {"cell": {"a": 3.218, "c": 11.191}, "sites": [["Zr", "4e", 0, 0, 0.3463], ["Cu", "2a", 0, 0, 0]], "relaxed_in": "r²SCAN", "starting_structure": "a measured one from the Crystallography Open Database"}, "values": {"replaces": "Cu", "heat_of_solution_from_its_element_eV": -1.35, "chemical_potential_of_the_replaced_atom_for_that_heat_from_its_element_eV": -0.38, "heat_of_solution_at_saturation_eV": 1.07, "change_of_volume_Å3_per_solute_atom": 4.7}, "ground_state": {"method": "r²SCAN", "program": "dft", "energy_above_hull_meV_per_atom": 0, "magnetic_order": "none"}, "notes_on_the_results": {"notes": ["Its heat of solution on Cu is −1.35 eV, counted from Ge (space group Fd-3m), so dissolving it gives off heat. That is for the growth of the host that favours the solute most, with a chemical potential, counted from the element at 0 K, of −0.38 eV for Cu, in equilibrium with elemental Zr. The heat would be −0.40 eV on Zr, in the growth that favours each. So those differences needn't be site preferences. The Ge prefers the site of Cu to that of Zr by 1.01 eV where the host is grown poorest in Cu, and the site of Cu to that of Zr by 0.84 eV where it is poorest in Zr. At saturation the heat on Cu is 1.07 eV, with chemical potentials, counted from the elements at 0 K, of −2.31 eV for Ge and −0.27 eV for Cu, in equilibrium with solid Zr₂Ge (structure by analogy). That heat depends on how stable solid Zr₂Ge really is, for which only a predicted structure was used. The higher the heat at saturation, the less dissolves.", "With the Ge on Cu, relaxing moves the nearest atoms: 8 Zr by 0.02 Å outwards; 4 Cu by 0.17 Å outwards. The Ge stays on the site, and as nearest neighbours has 8 Zr at 2.87 Å and 4 Cu at 3.39 Å. By the cell's stress and the host's bulk modulus, each atom of Ge would swell the crystal by 4.7 Å³, or 24% of a mean atom's volume. This state has no moments, and no run started with one on the solute.", "On Zr the Ge would change the volume by −9.9 Å³, and has 4 Cu at 2.80 Å and 8 Zr at 2.94 to 3.16 Å.", "No site between the atoms was calculated. Each cell was relaxed again after the Ge had been pushed 0.3 Å off its place, so that no symmetry could hold it. That gained no more than 0.02 eV. A lower form may still have been missed. Zero-point motion and the entropy of vibrations are left out.", "The remaining notes are on the crystal's structure and ground state.", "Learned potentials relaxed some other structures of this formula and put them higher, and DFT didn't calculate them, so one may still be lower."]}, "run_times": {"this_property": ["Choice of a supercell: 4 s on 16 vCPUs (AMD EPYC).", "r²SCAN single point, 3 runs (3 atoms, 2,700 k-points): 9 to 13 s each on 4 vCPUs (AMD EPYC), summing to 32 s.", "r²SCAN single point, 4 runs (54 atoms): from 33 s (3×3×3 k-mesh, spin-polarised) to 94 s (150 k-points) on 16 vCPUs (AMD EPYC), summing to 4.3 min.", "r²SCAN relaxation in a fixed cell, 6 runs (54 atoms, 3×3×3 k-mesh): from 23 s (4 steps) to 2.3 min (5 steps) on 16 vCPUs (AMD EPYC), summing to 6.5 min.", "Together these used 2.9 vCPU-hours.", "Its runs, timed or not, include those on the perfect crystal, but not any shared ones behind its elements' energies and its competing phases."]}}